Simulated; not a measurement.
{"formula": "LaGeBO5", "space_group": "P3_1", "property": "Pockels effect", "method": {"name": "r²SCAN perturbation theory for χ⁽²⁾, the Raman tensors, the Born charges and the vibrations at Γ, in a clamped cell at 0 K and at low optical frequency", "program": "The DFT code, with our own scripts for combining those by Veithen, Gonze and Ghosez's formula", "known_error": "In our tests on ten bulk crystals with gaps over 1.5 eV in r²SCAN, a main entry was typically 16% from the measured one and 0.6 to 1.3 times it, but three or four times off against films of AlN and GaN, and other entries were rougher."}, "notes": ["r is in Voigt's notation, with x along a and z along c. Symmetry gives the entries that aren't listed, and all change sign in the inverted crystal.", "Each largest value is over all polarisations of the light and directions of the field. The field's sense, which isn't given, is the one that makes r positive, and its parts' signs follow that.", "A field E changes the refractive index n by −n³rE/2.", "The remaining notes are on the crystal's structure and ground state.", "The gap in r²SCAN is typically 20 to 30% too narrow, by our tests."], "structure": {"cell": {"a": 7.016, "c": 6.866}, "sites": [["La", "3a", 0.0017, 0.412, 0], ["Ge", "3a", 0.4207, 0.006, 0.167], ["B", "3a", 0.0144, 0.8992, 0.9736], ["O", "3a", 0.0137, 0.0571, 0.11], ["O", "3a", 0.1394, 0.6126, 0.6728], ["O", "3a", 0.1549, 0.3479, 0.3452], ["O", "3a", 0.3266, 0.1419, 0.3257], ["O", "3a", 0.5478, 0.3897, 0.6564]], "relaxed_in": "r²SCAN", "starting_structure": "a measured one from the Crystallography Open Database"}, "values": {"largest_r_pm_per_V": 0.82, "largest_n3r_pm_per_V": 5.2, "largest_n3r_over_the_permittivity_along_the_field_pm_per_V": 0.46, "of_the_largest_r": {"light_polarised": "at θ = 64° from z and φ = −4° from x", "field": "at θ = 89° from z and φ = 147° from x", "electrons_part_pm_per_V": 0.41, "ions_part_pm_per_V": 0.41, "clamped_permittivity_along_the_field": 11.3, "vibrations_that_give_most": [{"frequency_cm-1": 107, "part_pm_per_V": 0.23, "kinetic_energy": "61% on La and 32% on O"}, {"frequency_cm-1": 414, "part_pm_per_V": 0.14, "kinetic_energy": "89% on O"}, {"frequency_cm-1": 160, "part_pm_per_V": 0.13, "kinetic_energy": "57% on O and 34% on La"}]}, "r_pm_per_V": {"r33": 0.51, "r11": -0.48, "r22": -0.41, "r51": -0.34, "r41": -0.19, "r13": -0.1}, "electrons_parts_pm_per_V": {"r33": 0.29, "r11": -0.32, "r22": -0.17, "r51": -0.18, "r41": 0.0, "r13": -0.19}, "ions_parts_pm_per_V": {"r33": 0.21, "r11": -0.16, "r22": -0.24, "r51": -0.15, "r41": -0.19, "r13": 0.09}, "refractive_indices_for_light_polarised": {"across c": 1.848, "along c": 1.879}}, "measured": ["Measured on LaBGeO5 (phase not stated): refractive index 1.8201 (single crystal, at 589.3 nm, in the basal plane, 296 K, undoped).", "Measured on LaBGeO5 (phase not stated): refractive index 1.8391 (single crystal, at 1152.4 nm, along c, 296 K, undoped).", "Measured on LaBGeO5 (phase not stated): refractive index 1.8166 (single crystal, at 632.8 nm, in the basal plane, 296 K, undoped).", "Measured on LaBGeO5 (phase not stated): refractive index 1.8925 (single crystal, at 404.7 nm, along c, 296 K, undoped).", "Measured on LaBGeO5 (phase not stated): refractive index 1.8504 (single crystal, at 404.7 nm, in the basal plane, 296 K, undoped)."], "ground_state": {"method": "r²SCAN", "program": "dft", "energy_above_hull_meV_per_atom": 0, "magnetic_order": "none"}, "notes_on_the_results": {"notes": ["The electrons' response keeps r²SCAN's own gap, which is about 4.9 eV on its k-mesh, though a mesh can miss the band edges. The cell is clamped, as above its acoustic resonances, so the part that a piezoelectric strain adds is left out.", "The product n³r is largest for about the same light and field as r.", "The ratio of n³r to the clamped permittivity along the field is largest for about the same light and field as r."]}, "run_times": {"this_property": ["r²SCAN DFPT Raman tensors and χ⁽²⁾ with their ground state (24 atoms, 3×3×3 k-mesh, further k-points of its own for the field's response): 86 s on 16 vCPUs (AMD EPYC).", "r²SCAN DFPT Γ-point phonons, permittivity and Born charges with their ground state (24 atoms, 4×4×4 k-mesh, further k-points of its own for the field's response): 65 s on 16 vCPUs (AMD EPYC).", "Together these used 40 vCPU-minutes."]}}